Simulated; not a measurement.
{"fragment": "N", "formula": "N", "covered_by": "NH*, 8 in the cell, or 7.9 a nm²", "face": "Rh(111)", "about": "Part of a network of reactions for the thermal atomic layer deposition of Rh on itself. The slab was cut from the crystal at rev-vdW-DF2's lattice (a = 3.811 Å), and is 6.6 Å thick, with its lowest 50% of atoms held. In rev-vdW-DF2's tests of this slab with Cl, CO and an adatom, a finer k-mesh than the energies' moved an energy of adsorption by up to 0.01 eV (0.6%), a wider cell (where the site was the same) by 0.04 eV (2.1%), and more held layers by 0.06 eV (3.0%), where the percentages are of those energies' mean size. The clean slab has no moment in rev-vdW-DF2, but r²SCAN+rVV10 has a magnetic state that is 3 meV an atom lower, which isn't used.", "method": "Plane-wave PAW DFT in our DFT code. rev-vdW-DF2 made the structures and vibrations, from starts that learned potentials proposed, and r²SCAN+rVV10, optB88-vdW and RPBE are single points on those structures. optB88-vdW is close kin to rev-vdW-DF2, so their agreement shows little. RPBE has no dispersion, so it binds large fragments too weakly, to the slab and to each other. A star marks what is adsorbed. Energies are electronic, with no zero-point energy unless they say so. PET-MAD ran with D3 dispersion. The slab is Rh64, with its lowest 32 atoms held, in a cell of 1.01 nm² by 22.5 Å, with a dipole correction. Its k-mesh is 2×2 shifted for structures and 3×3 shifted for energies, which are extrapolated from a Gaussian smearing of 0.2 eV. Each energy had a search for lower electronic states. rev-vdW-DF2's also tested for a magnet, and the other methods have spin only where it found one. In a bond or a structure the slab's atoms are marked (s) and the layer's (l), and z is from the slab's highest atom under the layer alone. Atoms count as bonded within 1.22 times the sum of their covalent radii plus 0.1 Å, and hollows of different stacking aren't told apart. Wavenumbers are with the slab held still, so by the reduced mass the stretch of a bond to one of its atoms is too low, by up to about half where that atom is much the lighter. The layer is held still too, so the stretch of a heavy atom's bond to one of its light atoms can be several times too low. The layer's copies are spectators, and whatever the equation names is added to them. Every structure has that same count, which stay whole on the slab but are arranged anew, and its energy is taken against the layer alone, as its own search arranged it, which needn't be the lowest way. What is added can squeeze the spectators into the rest of a small cell, which can cost more than on a wide face at this coverage. Only a metal atom that is added, bare or in a complex, may bond to spectators, and not if one of its ligands is their like. Any other bond to one counts as another species, and so as another step. Whether such a layer would form, or last at a process's temperature, isn't tested here.", "the_layer_alone_in_rev-vdW-DF2": {"copies_by_their_bonds": {"N to 3 Rh": 8}}, "known_errors": ["Against 9 binding energies of H, O and small molecules on Ru, Rh and Ir, derived from measurements, the mean absolute error was 0.33 eV (29% of the mean size) in rev-vdW-DF2, 0.49 (43%) in r²SCAN+rVV10, 0.33 (29%) in optB88-vdW and 0.29 (25%) in RPBE. In rev-vdW-DF2, all of them were too strong. RPBE's error is mostly that of NH₃ and two alkanes, which it binds too weakly or not at all. In rev-vdW-DF2, 7 differences between them of over 0.2 eV (0.61 on average) were 25% off, and 100% had the right sign. So rev-vdW-DF2 missed our pass mark (0.2 eV and 25%, with differences under 50% off and 85% right in sign). Trends between faces are barely tested. No measured case had a halogen, a precursor or a large ligand, or was on Mo or a compound.", "That check is of clean faces. Among spectators only two values were checked, water's binding among O on Ru and CO's barrier to burning among O on Rh (with 0.44 of a layer, against the measured 0.5), and the mean absolute error was 0.18 eV (20% of the mean size) in rev-vdW-DF2, 0.33 (37%) in r²SCAN+rVV10, 0.18 (21%) in optB88-vdW and 0.27 (30%) in RPBE. These are too few for a pass.", "A lower arrangement may exist. A fragment that is no step's reactant has seldom had such a start.", "Of 161 random states and tops on covered faces, a search twice as long from another seed found one lower by over 0.1 eV for 29 (18%), by 1.12 eV at most, and only a higher one for 25. It found one for 1 of the 2 that had none.", "In 14 random cases with no spin in the narrower cells, VASP's r²SCAN+rVV10 gave the saddles' heights over their two ends within 0.008 eV of this program's on average (1.0% of their mean size), and 0.04 eV at worst."], "search": "The learned potential PET-MAD relaxed 56 starts, and then 32 changes to the lowest. Some were set aside, as it bonded to a spectator (3 starts). Another learned potential relaxed the lowest again. DFT relaxed 4 of the proposed structures.", "reaction": "NH3(g) → N* + 1.5 H2(g)", "its_energy_eV": {"covered": {"rev-vdW-DF2": 1.54, "r²SCAN+rVV10": 1.58, "optB88-vdW": 1.58, "RPBE": 2.11, "range": "0.57 eV, 33% of their mean size (0.04 eV without RPBE)", "signs": "agree"}, "clean": {"rev-vdW-DF2": 0.35, "r²SCAN+rVV10": 0.34, "optB88-vdW": 0.36, "RPBE": 0.77}}, "rise_from_the_clean_face_eV": {"rev-vdW-DF2": 1.19, "r²SCAN+rVV10": 1.23, "optB88-vdW": 1.21, "RPBE": 1.34, "range": "0.15 eV, 12% of their mean size (0.04 eV without RPBE)", "signs": "agree"}, "in_rev-vdW-DF2": {"bonded": "N to 3 Rh", "bonded_on_the_clean_face": "N to 3 Rh", "bonds_to_the_slab_Å": {"N1–Rh(s)": [1.88, 1.96, 1.97]}, "bader_charge_e": -0.68, "work_function_eV": {"the_layer_alone": 2.96, "with_it": 3.16}, "wavenumbers_cm-1": "448 483 583", "to_the_nearest_spectators_Å": ["N1–N(l) 2.72", "N1–N(l) 2.83", "N1–N(l) 3.04"], "structure_Å": "N1 0.00 0.00 1.15; Rh(s) -0.15 -1.66 0.09; Rh(s) -1.40 0.68 -0.04; Rh(s) 1.26 0.59 -0.11; N(l) -1.47 2.28 1.14; N(l) 1.31 -2.51 1.12; N(l) -1.58 -2.59 1.14"}, "run_times": ["a search for a fragment's layers with the learned potential PET-MAD (104 atoms): 1,187 s on 16 vCPUs (AMD EPYC).", "anneals by molecular dynamics, and relaxations with a learned potential, and not DFT (80 atoms): 91 s on one shared H100.", "relaxations with a learned potential, and not DFT, 2 runs (80 to 81 atoms): 1 to 2 s each on one shared H100.", "rev-vdW-DF2 relaxation of a slab in our DFT code, 8 runs (80 to 81 atoms): 33 to 43 s each on 16 vCPUs (AMD EPYC).", "rev-vdW-DF2 single point on a slab in our DFT code, with a search for lower electronic states, 3 runs (80 to 81 atoms): 20 to 227 s each on 16 vCPUs (AMD EPYC).", "a search for a fragment's poses with the learned potential PET-MAD (65 atoms): 45 s on 16 vCPUs (AMD EPYC).", "a search for a fragment's poses among spectators with the learned potential PET-MAD (81 atoms): 89 s on 16 vCPUs (AMD EPYC).", "r²SCAN+rVV10 single point on a slab in our DFT code, with a search for lower electronic states, 2 runs (80 to 81 atoms): 98 to 108 s each on 16 vCPUs (AMD EPYC).", "optB88-vdW single point on a slab in our DFT code, with a search for lower electronic states, 2 runs (80 to 81 atoms): 34 to 51 s each on 16 vCPUs (AMD EPYC).", "RPBE single point on a slab in our DFT code, with a search for lower electronic states, 2 runs (80 to 81 atoms): 29 to 30 s each on 16 vCPUs (AMD EPYC).", "rev-vdW-DF2 force constants of an adsorbate by finite differences in our DFT code (81 atoms): 69 s on 16 vCPUs (AMD EPYC)."]}